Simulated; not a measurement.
{"formula": "BaYCuFeO5", "space_group": "P4mm", "property": "magnetic ground state among collinear orders", "method": {"name": "r²SCAN+U (U = 2.5 eV on Fe)", "program": "dft", "known_error": "On oxides and halides with a U in our tests, it told rightly whether a magnet has a net moment or is an antiferromagnet in 158 of 184, missed measured ordered moments by 0.3 μB on average, and gave an order to 10 of 11 that really have none."}, "notes": ["The moments are spins alone, and a site's is that within a sphere whose radius is about 0.4 of its atom's shortest bond.", "A label such as O1 counts that element's sites, in the structure's order."], "caution": "Some of these results are doubtful; see the notes after them.", "structure": {"cell": {"a": 3.859, "c": 7.781}, "sites": [["Ba", "1a", 0, 0, 0], ["Y", "1a", 0, 0, 0.4673], ["Cu", "1b", 0.5, 0.5, 0.2576], ["Fe", "1b", 0.5, 0.5, 0.711], ["O", "1b", 0.5, 0.5, 0.9489], ["O", "2c", 0.5, 0, 0.2803], ["O", "2c", 0.5, 0, 0.6439]], "relaxed_in": "r²SCAN+U (U = 2.5 eV on Fe)", "starting_structure": "a calculated one from the Materials Project"}, "values": {"magnetic_order": "antiferromagnetic", "kind_of_order_is_decided_in_this_method": true, "net_moment_μB_per_formula_unit": 0.0, "site_moments_μB": {"Cu": [0.51, -0.51], "Fe": [3.71, -3.71], "O1": [0.21, -0.21]}, "list_of_orders": [{"order": "the ground state's order (spins opposed in all of the Fe–Fe pairs at 3.86 Å and all at 7.83 Å)", "energy_meV_per_magnetic_atom": -117}, {"order": "spins opposed in all of the Fe–Fe pairs at 3.86 Å and none at 7.83 Å", "energy_meV_per_magnetic_atom": -115}, {"order": "spins opposed in half of the Fe–Fe pairs at 3.86 Å and all at 7.83 Å (no moment on Cu)", "energy_meV_per_magnetic_atom": -50}, {"order": "spins opposed in half of the Fe–Fe pairs at 3.86 Å and none at 7.83 Å (no moment on Cu)", "energy_meV_per_magnetic_atom": -49}, {"order": "parallel spins (no moment on Cu)", "energy_meV_per_magnetic_atom": 0}]}, "ground_state": {"method": "r²SCAN+U", "program": "dft", "energy_above_hull_meV_per_atom": 0}, "notes_on_the_results": {"notes": ["By their coarse meshes of k-points, the list's energies can be several meV off.", "Spins are opposed in all of the Cu–Fe pairs at 3.53 Å and in all of the Cu–Cu pairs at 3.86 Å. The spins form (111) layers 1.2 to 1.4 Å apart, two up and two down. The pairs that O bridges at over 140° are Cu–O–Cu at 3.86 Å (170°), all opposed; Fe–O–Fe at 3.86 Å (150°), all opposed; and Cu–O–Fe at 4.25 Å (180°), all parallel.", "This is the lowest state found from 13 collinear starts. The list's distances and energies, per Cu or Fe atom, are from rougher runs with fewer k-points, on the structure relaxed from parallel spins. With the two compared states relaxed and with the full k-points, this state lies 122 meV per Cu or Fe atom below parallel spins. The list leaves out further states, from −1.2 up. In the list, the states at −50, −49 and 0 are metals.", "The crystal has moments on Cu, which has no U, and in our tests on such compounds the gap in r²SCAN+U was typically a third of HSE06's."]}}